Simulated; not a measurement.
{"formula": "TaO2Br", "space_group": "Cmcm", "property": "effective masses", "method": {"name": "r²SCAN+rVV10 without spin–orbit coupling or phonons, as the bare bands' conductivity masses, averaged over each edge's carriers at 300 K", "program": "The DFT code and BoltzTraP2 26.3.1", "known_error": "In our tests against HSE06 with spin–orbit coupling, r²SCAN's mean masses were 8% off for the electrons of 12 semiconductors and 13% off for the holes of nine, which were mostly too light."}, "notes": ["The layers lie in the ac plane.", "A carrier's mass is the harmonic mean over directions.", "The distance to the next band is the least at one k-point, among the states within 0.1 eV of the edge.", "Spin–orbit coupling on its heavy atoms can change the masses markedly.", "Values are capped at 50 mₑ. A heavier mass is only rough, and the interpolation's noise can make it far too light.", "Coordinates of k are in the reciprocal axes of the conventional cell.", "The remaining notes are on the crystal's structure and ground state.", "The gap in r²SCAN+rVV10 is typically 20 to 30% too narrow, by our tests."], "caution": "Some of these results are doubtful; see the notes after them.", "structure": {"cell": {"a": 3.818, "b": 19.375, "c": 3.698}, "sites": [["Ta", "4c", 0, 0.0733, 0.25], ["O", "4c", 0, 0.5825, 0.25], ["O", "4c", 0, 0.967, 0.25], ["Br", "4c", 0, 0.821, 0.25]], "relaxed_in": "r²SCAN+rVV10", "starting_structure": "a calculated one from the Open Quantum Materials Database"}, "values": {"electron_mass_mₑ": 0.5, "electron_masses_by_direction_mₑ": {"along a": 0.28, "along c": 0.43, "along b": "over 50"}, "electron_mass_within_layers_mₑ": 0.34, "electron_density_of_states_mass_mₑ": 1.3, "effective_density_of_conduction_states_at_300_K_per_cm3": 3.8e+19, "conduction_bottom_at": "zone-boundary point k = (0, 1, 0)", "distance_to_the_next_conduction_band_eV": 0.26, "hole_mass_mₑ": 2.0, "hole_masses_by_direction_mₑ": {"along a": 0.96, "along b": 3.0, "along c": 7.8}, "hole_mass_within_layers_mₑ": 1.7, "hole_density_of_states_mass_mₑ": 3.9, "effective_density_of_valence_states_at_300_K_per_cm3": 1.9e+20, "valence_top_at": "near k = (0, 1, 0.31)", "distance_to_the_next_valence_band_eV": 0.05}, "ground_state": {"method": "r²SCAN+rVV10", "program": "dft", "energy_above_hull_meV_per_atom": 0, "magnetic_order": "none"}, "notes_on_the_results": {"notes": ["Electrons, whose edge lies at the zone-boundary point k = (0, 1, 0): 0.28 mₑ along a, 0.43 along c and 26000 along b, with a harmonic mean of 0.50. Within the layers the mass runs from 0.28 mₑ along a to 0.43 along c, with a harmonic mean of 0.34. Their density-of-states mass, with all bands and valleys, is 1.31 mₑ. At the edge's own wavevector, the next band lies 0.35 eV higher. Among the states within 0.1 eV of the edge, that vertical distance falls to about 0.26 eV.", "With spin–orbit coupling the valence top is at Γ, so the holes' masses may differ from these."]}, "run_times": {"this_property": ["r²SCAN+rVV10 single point with band energies, 3 runs (8 atoms, 60 k-points): from 4 s (bands at 1 k-point) to 10 s (bands at 85 k-points) on 4 vCPUs (AMD EPYC), summing to 19 s.", "r²SCAN+rVV10 single point with band energies, 4 runs (8 atoms, 60 k-points): from 6 s (bands at 188 k-points) to 8 s (bands at 320 k-points) on 16 vCPUs (AMD EPYC), summing to 30 s.", "BoltzTraP2, band interpolation and Boltzmann transport (8 atoms, 5 bands, 491 irreducible k-points): 30 s on 4 vCPUs (Intel Xeon).", "Together these used 11 vCPU-minutes."]}}